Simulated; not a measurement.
{"material": "amorphous Zr₇₇Ti₁₆B₇", "nominal_atomic_percent": {"B": 7.0, "Ti": 16.0, "Zr": 77.0}, "how_its_cells_were_made": "The learned potential PET-MAD-S 1.6 cooled 6 melts of about 100 atoms (starting temperature 3700 to 4200 K) at 110 to 1000 K/ps, with its pressure corrected to DFT's, to 45% of their starting temperature, and then to 300 K in a few ps. VASP, in r²SCAN at one k-point, without spin, then relaxed each glass's atoms and volume at 0 K. So fast a quench leaves more disorder than a real glass has, and the composition may really crystallise or unmix.", "cell": "Number 4 of 6. One cell's values scatter about the glass's.", "atoms_in_the_cell": {"B": 8, "Ti": 16, "Zr": 78}, "structure": {"method": "A learned potential's quench, relaxed in r²SCAN by VASP.", "cubic_cell_side_angstrom": 12.898, "positions_angstrom": {"B": [[5.98, 9.01, 11.59], [6.1, 11.72, 5.21], [5.67, 2.01, 8.91], [5.86, 3.67, 8.42], [1.97, 0.77, 2.07], [2.41, 2.61, 11.53], [12.2, 6.2, 8.17], [10.24, 7.96, 10.45]], "Ti": [[3.75, 7.88, 6.62], [6.63, 4.39, 6.0], [0.74, 4.32, 8.36], [10.04, 7.15, 8.27], [11.99, 0.49, 5.09], [1.82, 2.04, 7.0], [7.17, 0.86, 10.18], [8.8, 3.68, 0.39], [11.62, 2.89, 3.07], [7.93, 2.62, 8.19], [1.56, 12.38, 6.13], [8.26, 11.47, 1.52], [3.86, 8.62, 12.61], [3.78, 9.08, 2.63], [4.84, 5.66, 8.11], [12.64, 0.47, 2.24]], "Zr": [[1.77, 0.81, 9.76], [7.02, 7.33, 6.77], [0.99, 4.87, 3.44], [4.86, 6.6, 4.5], [12.02, 1.56, 7.97], [1.73, 11.6, 3.37], [10.71, 4.23, 8.4], [9.45, 5.17, 5.93], [8.65, 9.87, 7.64], [12.2, 3.56, 5.72], [12.21, 8.29, 2.85], [3.64, 11.02, 10.81], [7.75, 5.28, 8.69], [8.92, 12.73, 12.04], [11.42, 8.18, 12.6], [3.42, 11.52, 0.92], [0.08, 3.17, 10.97], [4.23, 3.62, 12.83], [8.51, 11.6, 4.94], [9.2, 9.19, 2.49], [10.38, 10.39, 10.23], [11.02, 1.78, 0.43], [0.77, 9.64, 5.71], [4.19, 1.38, 1.93], [1.32, 3.22, 1.06], [3.91, 6.28, 1.55], [8.54, 9.28, 12.39], [4.6, 8.19, 9.6], [6.24, 8.53, 1.38], [12.26, 8.68, 8.59], [4.09, 0.3, 4.89], [3.8, 10.34, 5.17], [2.61, 10.06, 8.15], [1.22, 9.56, 1.08], [8.75, 3.66, 3.31], [7.6, 6.47, 3.81], [6.72, 1.39, 4.24], [5.93, 6.45, 11.89], [1.46, 0.61, 12.66], [9.64, 2.64, 10.72], [6.41, 4.57, 1.62], [9.42, 0.04, 8.5], [6.52, 3.52, 10.88], [2.57, 4.89, 6.11], [6.93, 1.5, 0.72], [5.73, 10.24, 7.29], [4.48, 0.99, 11.36], [12.33, 6.18, 10.52], [4.13, 0.01, 8.27], [11.47, 4.85, 0.52], [11.42, 11.08, 3.6], [6.78, 0.25, 7.16], [9.46, 1.78, 5.76], [1.62, 8.3, 10.82], [7.71, 8.06, 9.85], [11.2, 11.19, 0.58], [9.35, 5.8, 11.18], [5.78, 11.59, 2.85], [1.05, 6.53, 0.73], [9.97, 8.39, 5.22], [11.72, 0.29, 10.84], [12.55, 6.72, 5.92], [6.13, 11.34, 12.61], [11.03, 10.97, 6.69], [3.56, 3.29, 9.42], [0.55, 10.86, 11.38], [2.63, 5.54, 11.18], [9.52, 0.74, 2.82], [10.84, 5.9, 3.38], [6.82, 10.97, 9.87], [1.83, 6.87, 8.3], [4.27, 3.72, 3.73], [0.12, 11.61, 8.51], [4.67, 2.58, 6.64], [6.67, 9.24, 4.47], [2.03, 7.4, 4.08], [1.58, 1.96, 4.13], [8.73, 6.57, 1.07]]}}, "density": {"method": "The volume that VASP's r²SCAN gave after the learned potential's quench.", "known_error": "Against 31 measured amorphous metals it was 3% high on average, and its root-mean-square error in a change was 9%.", "g_per_cm3": 6.17}, "resistivity": {"method": "Calculated by the Kubo–Greenwood formula, in r²SCAN without spin, by our plane-wave PAW DFT code, at 500 eV on a shifted 3×3×3 mesh. The formula's delta function is broadened to a half-width of 0.1 eV at 1/e of its height. The conductivity is averaged over the axes. The structure is VASP's relaxed one, with no thermal motion, so the temperature enters only by the Fermi function. Spin–orbit coupling, localisation beyond the cell, and a real sample's impurities, voids and surfaces are left out.", "known_error": "It narrowly missed our bar on 93 measured amorphous metals with under 40% of Mn, Fe and Co. It was about 10% low on average, and the root-mean-square error of the logarithm was 26% (32% among films), against 53% for one constant. By a split made afterwards, the 71 that are based on transition metals give 21% against 28%, with 83% of clearly different pairs in the right order, where our bar is 85%. All ten that measure over 300 µΩ cm came out at 0.4 to 0.7 of that. Only one of the 93 held nitrogen, and none was a boride or phosphide of an early transition metal.", "at_300_k_microohm_cm": 154.0, "at_other_broadenings_microohm_cm": {"0.05 eV": 157.0, "0.2 eV": 148.0, "0.4 eV": 145.0}, "notes_on_the_results": {"cautions": ["Among the checked alloys that were calculated at 100 to 200 µΩ cm, one constant did as well as this method (22%), so a small difference from another such alloy may not be real."]}}, "density_of_states": {"method": "Our sums over the same levels, in r²SCAN without spin, by our plane-wave PAW DFT code, each broadened by exp(−x²/s²) with s = 0.15 eV, and counting both spins.", "known_error": "It wasn't checked against measurements. A measured Sommerfeld coefficient is larger than the bare one, by the electrons' coupling to vibrations and spins.", "at_the_fermi_level_per_ev_and_atom": 1.2}, "run_times": ["r²SCAN ground state and Kubo–Greenwood sums in our DFT code (102 atoms): 453 s on 16 vCPUs (AMD EPYC)."]}